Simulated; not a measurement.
{"formula": "AuTc(PO4)2", "space_group": "P-1", "property": "relaxed structure and formation energy", "method": {"name": "r²SCAN", "program": "dft", "known_error": "On oxides and halides in our tests, it missed measured formation enthalpies by 0.07 eV per atom and volumes by 1% on average. Its competing phases and elements may have used any of our builds. Put on one zero, their energies agreed within 0.13 meV per atom in nine of ten, but about one magnetic run in fifty ended in another state."}, "notes": ["The values with spin–orbit coupling rest on a further run, with no atom moved and the spins started along c. All the others leave it out.", "The hull is built from a list of measured and predicted phases of these elements, in the same method. Most of those were relaxed by a learned potential and then loosely by DFT, which in a few left the potential's cell as it was.", "In our tests the cohesive energies of 22 transition metals missed by 0.4 eV per atom on average, and a compound carries its elements' errors in proportion.", "The density takes Tc's mass number as 98.", "A label such as O1 counts that element's sites, in the structure's order.", "The formation energy is relative to fcc Au, hcp Tc, black P (measured enthalpies usually start from red P or else from white P, which lies higher) and O₂ molecules.", "Our list of phases has no other structure of this formula, so none was compared.", "Technetium has no stable isotope, so this crystal is radioactive.", "r²SCAN can choose the wrong magnetic order, or give one to a crystal that really has none."], "caution": "Some of these results are doubtful; see the notes after them.", "structure": {"cell": {"a": 4.725, "b": 5.059, "c": 7.386, "alpha": 79.5, "beta": 86.43, "gamma": 63.82}, "sites": [["Au", "1a", 0, 0, 0], ["Tc", "1b", 0, 0, 0.5], ["P", "2i", 0.3545, 0.3052, 0.715], ["O", "2i", 0.2223, 0.2181, 0.565], ["O", "2i", 0.2246, 0.2598, 0.9048], ["O", "2i", 0.2768, 0.8931, 0.2784], ["O", "2i", 0.2997, 0.6329, 0.6619]], "relaxed_in": "r²SCAN", "before_relaxation": {"source": "a calculated one from the Alexandria database", "space_group": "C2/m", "cell": {"a": 8.687, "b": 5.259, "c": 8.495, "beta": 102.79}, "sites": [["Au", "2a", 0, 0, 0], ["Tc", "2c", 0, 0, 0.5], ["P", "4i", 0.3074, 0, 0.3054], ["O", "4i", 0.1991, 0, 0.4276], ["O", "4i", 0.225, 0, 0.1285], ["O", "8j", 0.0828, 0.2627, 0.6613]]}}, "values": {"formation_energy_eV_per_atom": -1.757, "energy_above_hull_meV_per_atom": 62, "cohesive_energy_eV_per_atom": 5.02, "band_gap_eV": 0.68, "gap_is_direct": false, "least_direct_gap_eV": 0.82, "density_g_per_cm3": 5.17, "volume_Å3_per_atom": 12.98, "magnetic_order": "ferrimagnetic", "kind_of_order_is_decided_in_this_method": true, "net_moment_μB_per_formula_unit": 2.0, "formation_energy_with_spin_orbit_eV_per_atom": -1.757, "band_gap_with_spin_orbit_eV": 0.73, "dimensions_of_bonding": 3, "is_polar": false, "nearest_neighbours_Å": {"P–O": 1.52, "Tc–O": 1.96, "Au–O": 2.04}, "neighbours": {"Au": "4 O (2 at 2.04 and 2 at 2.35 Å, the nearest two 180° apart) [AuO₄, flat, with angles of 85, 95 and 180°]", "Tc": "6 O (2 at 1.96, 2 at 1.99 and 2 at 2.03 Å) [TcO₆ octahedron]", "P": "4 O (2 at 1.52, 1 at 1.54 and 1 at 1.58 Å)", "O1 and O4": "1 P at 1.52 to 1.54 Å and 1 Tc at 1.96 to 1.99 Å (P–O–Tc 137 to 148°)", "O2": "1 P at 1.52 Å and 1 Au at 2.04 Å (P–O–Au 128°)", "O3": "1 P at 1.58 Å, 1 Tc at 2.03 Å (P–O–Tc 126°) and 1 Au at 2.35 Å"}, "shortest_distances_of_other_pairs_Å": {"Au–Tc": 3.69}, "lowest_mixture_of_other_formulas": [{"formula": "TcP2O7", "space_group": "P2_1", "share_of_atoms": 0.648, "formation_energy_eV_per_atom": -2.136, "structure_is_by_analogy": true}, {"formula": "AuPO4", "space_group": "C2/c", "share_of_atoms": 0.222, "formation_energy_eV_per_atom": -1.435, "structure_is_from": "the Materials Project"}, {"formula": "Tc2O7", "space_group": "Pbca", "share_of_atoms": 0.083, "formation_energy_eV_per_atom": -1.381, "structure_is_from": "the Materials Project"}, {"formula": "Au", "share_of_atoms": 0.046}], "energy_above_that_mixture_meV_per_atom": 62}, "notes_on_the_results": {"notes": ["DFT reaches this structure both by itself and after a learned potential has taken the relaxation's first steps. No distortion of lower symmetry was looked for, except any that an order of spins or orbitals brings, so the crystal may be unstable against one.", "The crystal's relaxation began in space group C2/m with 12 atoms in the primitive cell, and didn't keep that symmetry.", "Through its 4 O, Au shares corners with 2 Tc and 4 P. Through its 6 O, Tc shares corners with 2 Au and 6 P. Through its 4 O, P shares corners with 2 Au and 3 Tc.", "The band gap is indirect, from the zone-boundary point k = (0.5, 0.5, 0.5) to the zone-boundary point k = (0, 0, 0.5). Both edges of the gap belong to the majority spin. The least direct gap within one spin lies at a point near k = (0.44, 0.48, 0.59). Here k is in the reciprocal axes of the conventional cell.", "Without a U, the gap in r²SCAN of a compound with moments on an open d shell can be several times too narrow."]}, "run_times": {"relaxation_and_ground_state": ["The learned potential PET-MAD, first guess at the structure, which DFT may not use (12 atoms): 12 s on 4 vCPUs (AMD EPYC).", "r²SCAN single point, 8 runs (12 atoms): from 8 s (120 k-points, light settings) to 25 s (120 k-points, spin-polarised, light settings) on 4 vCPUs (Intel Xeon), summing to 2.4 min.", "r²SCAN single point, 18 runs (spin-polarised): from 9 s (12 atoms, 128 k-points, light settings) to 56 s (24 atoms, 294 k-points) on 16 vCPUs, summing to 6.1 min.", "r²SCAN relaxation, 12 runs (spin-polarised): from 11 s (12 atoms, 96 k-points, 2 steps) to 1.9 min (24 atoms, 120 k-points, 10 steps) on 16 vCPUs, summing to 8.7 min.", "r²SCAN single point with band energies, 4 runs (12 atoms, spin-polarised): from 12 s (90 k-points, bands at 18 k-points) to 40 s (280 k-points, bands at 448 k-points) on 16 vCPUs (Intel Xeon), summing to 90 s.", "r²SCAN+SOC single point with band energies (12 atoms, 90 k-points, bands at 18 k-points): 23 s on 16 vCPUs (Intel Xeon).", "Together these used 4.6 vCPU-hours."]}}